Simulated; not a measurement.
{"formula": "Sc3SnSe2", "space_group": "Immm", "property": "Bader charges", "method": {"name": "r²SCAN, with Bader's analysis of the density", "program": "our DFT code", "known_error": "In our tests on over 100 crystals, our DFT code's and VASP's mean charges of an element differed by 0.01 e in the median, and by about 0.3 e at most, in perchlorates, where our DFT code's match a calculation with all the electrons."}, "notes": ["A Bader charge is not an oxidation state: in a salt it's usually smaller, and in an alloy it also counts how the atoms share the space.", "Our own script averages the atoms' charges, and gives any maximum of the density on a bond between two like atoms of a non-metal or metalloid to those atoms.", "Electrons between the atoms, as in an electride, count as an atom's unless the density has a maximum there.", "The values leave out spin–orbit coupling."], "values": {"mean_charges_e": {"Sc": 1.58, "Sn": -1.75, "Se": -1.5}, "mean_basin_volumes_Å3": {"Sc": 11.9, "Sn": 36.1, "Se": 30.5}}, "structure": {"cell": {"a": 3.948, "b": 5.632, "c": 11.959}, "sites": [["Sc", "2a", 0, 0, 0], ["Sc", "4i", 0, 0, 0.3279], ["Sn", "2d", 0.5, 0, 0.5], ["Se", "4j", 0.5, 0, 0.1653]], "relaxed_in": "r²SCAN", "starting_structure": "a calculated one from the Alexandria database"}, "ground_state": {"method": "r²SCAN", "program": "our DFT code", "energy_above_hull_meV_per_atom": 51, "magnetic_order": "none"}, "run_times": {"this_property": ["Our DFT code, r²SCAN single point with Bader charges (6 atoms, 648 k-points): 21 s on 4 vCPUs (AMD EPYC)."]}}